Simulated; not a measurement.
{"formula": "Ba2CuSi2O7", "space_group": "P-42_1m", "property": "band gap and magnetic moments under pressure", "method": {"name": "r²SCAN, from cells of slightly less and more volume with the shape and atoms relaxed, at 0 K", "program": "dft", "known_error": "In our tests of r²SCAN on nine mostly stiff crystals without moments, the gap's dE/d ln V was on average 1.0 eV from the measured one and its dE/dP 7 meV per GPa, though a soft crystal's error per GPa can be many times that, and those tests say nothing of a magnet's slopes."}, "notes": ["The remaining notes are on the crystal's structure and ground state.", "r²SCAN can choose the wrong magnetic order, or give one to a crystal that really has none."], "caution": "Some of these results are doubtful; see the notes after them.", "structure": {"cell": {"a": 8.331, "c": 5.28}, "sites": [["Ba", "4e", 0.1671, 0.6671, 0.4918], ["Cu", "2a", 0, 0, 0], ["Si", "4e", 0.3658, 0.8658, 0.0235], ["O", "2c", 0, 0.5, 0.8716], ["O", "4e", 0.3662, 0.8662, 0.72], ["O", "8f", 0.0788, 0.1974, 0.846]], "relaxed_in": "r²SCAN", "starting_structure": "a measured one from the Crystallography Open Database"}, "values": {"gap_slope_with_pressure_meV_per_GPa": 3.3, "gap_slope_with_log_volume_eV": -0.3, "least_direct_gap_slope_with_log_volume_eV": -0.35, "log_moment_slope_with_log_volume": 0.04, "hydrostatic_bulk_modulus_GPa": 91.8}, "ground_state": {"method": "r²SCAN", "program": "dft", "energy_above_hull_meV_per_atom": 25, "band_gap_eV": 1.56, "magnetic_order": "antiferromagnetic"}, "notes_on_the_results": {"notes": ["With 2% less and more volume (steps of 0.02 in ln V), and the shape and atoms relaxed, in the same magnetic order, the pressure changes by +1.91 and −1.76 GPa, which is a bulk modulus of 91.8 GPa. Each 1% of volume changes a by 0.25% and c by 0.50%.", "The r²SCAN gap changes by +5 meV when squeezed and by −7 meV when stretched, so dE/d ln V is −0.30 eV and dE/dP is 3.3 meV per GPa.", "The least direct gap changes by +6 meV when squeezed and by −8 meV when stretched, so its dE/d ln V is −0.35 eV and its dE/dP is 3.8 meV per GPa.", "The integral of the spin density's size, which is 0.09 μB per atom, changes by −0.08% when squeezed and by +0.08% when stretched, so d ln m/d ln V is 0.04.", "A slope of under 1 eV in the volume is within the method's error, so even its sign is unsure.", "The remaining notes are on the crystal's structure and ground state.", "Without a U, the gap in r²SCAN of a compound with moments on an open d shell can be several times too narrow."]}, "run_times": {"this_property": ["r²SCAN relaxation in a fixed cell, 5 runs (24 atoms, 175 k-points, spin-polarised): from 37 s (1 step) to 1.9 min (6 steps) on 16 vCPUs (AMD EPYC), summing to 6.2 min.", "r²SCAN single point with band energies, 3 runs (24 atoms, 175 k-points, bands at 36 k-points, spin-polarised): 40 to 48 s each on 16 vCPUs (AMD EPYC), summing to 2.2 min.", "Together these used 2.2 vCPU-hours."]}}